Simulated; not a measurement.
{"formula": "Ni2NbAl", "space_group": "Fm-3m", "property": "relaxed structure and ground state", "method": {"name": "revPBE", "program": "dft", "in_general": "The crystal is relaxed with density functional theory in a plane-wave PAW code, using revPBE, a GGA functional, with spin. DFT starts from a learned potential's guess (PET-MAD or PET-OMat) where that lies near the starting structure, and from the starting structure too where the guess goes far. A few collinear magnetic orders are tried wherever a moment survives, and the relaxation keeps the starting symmetry unless such an order lowers it. All this is at 0 K, for perfectly ordered crystals, without zero-point energy, spin–orbit coupling, a Hubbard U or long-range dispersion forces."}, "values": {"volume_Å3_per_atom": 13.66, "density_g_per_cm3": 7.21, "formation_energy_eV_per_atom": -0.436, "band_gap_eV": 0.0, "magnetic_order": "none"}, "structure": {"cell": {"a": 6.024}, "sites": [["Ni", "8c", 0.25, 0.25, 0.25], ["Nb", "4a", 0, 0, 0], ["Al", "4b", 0.5, 0.5, 0.5]], "relaxed_in": "revPBE", "starting_structure": "a calculated one from the Materials Project", "before_relaxation": {"space_group": "Fm-3m", "cell": {"a": 5.961}, "sites": [["Ni", "8c", 0.25, 0.25, 0.25], ["Nb", "4a", 0, 0, 0], ["Al", "4b", 0.5, 0.5, 0.5]]}}, "notes_on_the_results": {"notes": ["Relaxed Ni₂NbAl: space group Fm-3m, 4 atoms in the primitive cell, 13.66 Å³ per atom, 7.21 g/cm³", "Neighbours: Ni has 4 Al at 2.61 Å, 4 Nb at 2.61 Å and 6 Ni at 3.01 Å. Nb has 8 Ni at 2.61 Å and 6 Al at 3.01 Å. Al has 8 Ni at 2.61 Å and 6 Nb at 3.01 Å.", "Formation energy: −0.436 eV per atom, from ferromagnetic fcc Ni (space group Fm-3m), bcc Nb (space group Im-3m) and fcc Al (space group Fm-3m).", "Magnetism: no moments. No lower state came from starting with parallel or opposed spins.", "Band gap (revPBE): none, so it is a metal. The density of states at the Fermi level, averaged over about 0.1 eV, is 0.61 per eV per atom."]}, "run_times": {"this_calculation": ["revPBE single point, 15 runs: from 3 s (4 atoms, 8×8×8 k-mesh, spin-polarised, light settings) to 7 s (8 atoms, 256 k-points, spin-polarised, light settings) on 4 vCPUs (AMD EPYC), summing to 71 s.", "revPBE relaxation, 2 runs (4 atoms): 5 s (9×9×9 k-mesh, 5 steps) and 6 s (16×16×16 k-mesh, 4 steps) on 4 vCPUs (AMD EPYC).", "revPBE single point with band energies (4 atoms, 9×9×9 k-mesh, bands at 145 k-points): 5 s on 4 vCPUs (AMD EPYC).", "Together these used 5.8 vCPU-minutes."]}}